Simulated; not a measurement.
{"material": "amorphous SiO₂/largely crystalline HfO₂ with an oxide layer of 75% Pr and 25% P", "family": "dipole layers between amorphous silica and largely crystalline hafnia", "design": {"dopant": "Pr", "codopant": "P", "share": 25}, "added_cations_1e14_per_cm2": {"P": 1.81, "Pr": 5.44}, "method": "Learned potentials made this structure. NEP89 quenched the two films, and PET-MAD relaxed them, and then, with every mass set to 25 u, melted the middle of the stack at 5000 K, held it at 3200 K for 4.5 ps, cooled it to 1400 K in 9 ps and then to 100 K, and relaxed it. r²SCAN in our DFT code at 500 eV (PAW, Γ point, dipole correction) then relaxed it for up to 12 steps, towards 0.12 eV/Å. Atoms tagged 0 stayed where the potentials put them, and those tagged 2 moved as one body. The undoped stacks' and crystalline oxides' values were calculated beforehand in our DFT code, with the same PAW files. A threshold shift is the vacuum step of a blank, which is the same stack with a layer of HfO₂, less this stack's. The learned potential is poor for open 4f shells, so it melted La in place of Pr, and only the DFT relaxation tells the two apart. There Pr is trivalent, with its 4f electrons held in the core, so their levels are left out of the gap. In trials with P alone, no chain of bonds joined the silica to the hafnia in 3 of 16 cells. The shift of such a cell is that of two separate faces with the oxide between them, and not of a bonded gate stack.", "check_against_measurements": "This method missed its check: for six elements, differences between mean shifts were 0.32 V off, where 0.25 was allowed and predicting no change gives 0.44. That supports a large change's direction, and not its size. The other quantities are unchecked. No measured shift was compared for P. No measured shift was compared for Pr.", "limits": "There is no silicon channel, gate metal or fixed charge, and the layer was put at the interface by hand. The potentials have no explicit long-range electrostatics. PET-MAD's energies favour large dipoles more than r²SCAN's do, so it probably exaggerates differences between layers. The slab's free faces can set its gap. The melt's height is fixed by an assumed volume for each oxide, which the added thickness mostly repeats.", "note": "This is one small glass. Its step scatters from glass to glass by 0.6 to 1.2 V, depending on the layer, so only the mean of many is a prediction. A state's shares are as our DFT code divides it among the atoms, and another division would give other shares.", "caution": "Some of these results are doubtful; see the notes after them.", "zero_of_the_shifts": "The blank only adds HfO₂ to HfO₂, which should shift nothing, yet its vacuum step lies 0.26 ± 0.05 V from that of the stack with no layer, for an unknown cause. So the zero of these shifts is unsure by about that much, and those from the blank were mostly more negative than the measured ones.", "threshold_shift_of_all_cells_V": {"mean": -0.484, "standard_error": 0.085, "cells": 127, "mean_from_the_stack_with_no_layer": -0.223}, "r2SCAN": {"vacuum_step_hafnia_less_silica_eV": -1.179, "slab_gap_eV": 4.074, "highest_filled_state_shares": {"O": 0.96, "Si": 0.02, "Hf": 0.0, "Pr": 0.02, "P": 0.01}, "lowest_empty_state_shares": {"O": 0.53, "Si": 0.02, "Hf": 0.05, "Pr": 0.4, "P": 0.01}, "threshold_shift_V": -0.726, "largest_force_left_eV_per_angstrom": 0.221, "dopants": {"P": {"effective_coordination_number": 3.94, "oxygen_bond_angstrom": 1.542, "share_of_its_oxygens_on_Si": 0.0, "share_of_its_oxygens_on_Hf": 0.5}, "Pr": {"effective_coordination_number": 5.12, "oxygen_bond_angstrom": 2.4, "share_of_its_oxygens_on_Si": 0.46, "share_of_its_oxygens_on_Hf": 0.42}}, "Si_O_Si_bridges": 43, "oxygens_on_one_Si": 10, "O_O_bonds": 0}, "structure_from_the_learned_potentials": {"cell_angstrom": [10.5, 10.5, 30.0], "elements": "O O O O O Si O Si O O O O Si O Si O Si O Si O O O O Si O Si Si Si O Si O O O Si O Si Si O Si Si O O Si O O Si O Si O O O O O O O Si Si O O O O Si O O O O O O Si O O Si O Hf O O O O Hf Hf O O Hf O O Hf O O Hf O Hf O O O O O Hf O Hf O O O O O O O Hf O O O Hf Hf Hf O O Hf O Hf Hf O O O Hf Hf Hf O O O O O O Hf Hf Hf O O Hf O O O O O O Hf Pr Pr O P Pr O Pr O O Pr O O O O O P O O Pr O O O", "tags": "0001011101010110011000000001011011100000001011011100110001011111101111011222212112112211212122221211222212212112211212122211112221121112111112121111111111111111111111", "positions_angstrom": [[1.98, 3.914, 8.12], [7.871, 2.614, 8.238], [5.545, 5.747, 6.742], [5.107, 7.982, 10.565], [4.013, 0.08, 6.162], [2.987, 2.039, 11.44], [3.403, 5.127, 10.687], [1.996, 4.819, 11.41], [9.98, 6.447, 5.36], [7.147, 4.19, 12.856], [4.756, 4.007, 8.51], [6.377, 0.928, 11.789], [0.583, 4.335, 8.85], [7.1, 9.636, 9.984], [4.01, 8.597, 11.591], [0.914, 9.46, 9.1], [7.845, 2.907, 6.623], [1.566, 5.582, 12.781], [2.142, 10.383, 9.681], [8.814, 4.104, 6.102], [8.344, 1.584, 5.788], [6.611, 7.559, 8.419], [1.002, 4.284, 5.706], [5.262, 9.753, 6.778], [1.362, 9.98, 6.586], [8.335, 0.04, 6.31], [10.143, 5.045, 6.201], [7.9, 4.408, 14.299], [5.351, 8.254, 6.155], [3.303, 7.068, 16.3], [6.733, 3.954, 15.4], [2.798, 0.661, 8.414], [9.041, 3.199, 14.405], [7.68, 0.108, 11.167], [3.757, 1.315, 12.654], [9.176, 7.733, 5.999], [5.084, 4.227, 6.94], [10.095, 8.07, 7.295], [2.203, 3.553, 6.532], [0.196, 9.522, 7.651], [6.27, 3.27, 6.372], [4.989, 9.603, 8.365], [5.234, 0.573, 12.878], [9.394, 0.018, 7.565], [8.622, 1.23, 10.414], [4.604, 4.172, 10.087], [2.123, 1.965, 6.227], [2.131, 6.942, 13.6], [8.412, 9.729, 12.284], [5.953, 4.772, 10.668], [6.756, 10.362, 6.649], [8.835, 9.25, 5.381], [3.124, 7.569, 12.458], [4.793, 9.507, 12.683], [10.26, 2.956, 9.022], [2.582, 0.539, 6.814], [6.294, 7.138, 6.872], [3.036, 9.411, 10.591], [7.734, 7.048, 6.191], [3.165, 8.645, 15.983], [8.378, 3.849, 10.535], [7.41, 4.835, 11.393], [8.067, 6.291, 11.496], [0.858, 7.809, 14.036], [1.868, 1.115, 10.725], [10.331, 5.324, 7.803], [4.146, 2.674, 10.534], [0.842, 5.01, 10.301], [8.762, 2.615, 9.586], [8.492, 5.9, 14.369], [3.7, 4.014, 6.124], [5.952, 8.703, 9.365], [3.545, 2.361, 18.932], [1.868, 7.376, 23.112], [5.365, 0.693, 24.64], [0.117, 1.006, 22.813], [5.364, 3.5, 24.578], [1.816, 4.908, 20.733], [8.868, 2.126, 23.107], [5.308, 1.252, 19.172], [5.531, 10.196, 20.546], [1.865, 0.693, 24.635], [3.561, 3.723, 20.516], [3.067, 2.706, 15.458], [5.369, 8.753, 24.586], [5.368, 7.377, 23.116], [6.888, 7.589, 19.054], [1.919, 10.087, 20.541], [3.618, 10.041, 24.211], [1.814, 7.607, 20.958], [0.119, 10.043, 24.209], [0.1, 7.365, 19.023], [3.617, 1.007, 22.82], [8.868, 5.94, 24.637], [5.363, 5.939, 24.639], [7.121, 8.785, 22.634], [1.914, 0.929, 19.018], [0.117, 6.259, 22.817], [8.985, 1.055, 19.402], [5.354, 7.656, 21.0], [1.866, 5.939, 24.633], [3.617, 6.26, 22.817], [1.864, 3.5, 24.572], [7.117, 6.261, 22.824], [9.222, 5.545, 17.272], [3.611, 3.529, 22.622], [0.115, 4.789, 24.202], [8.846, 10.174, 20.825], [0.117, 8.78, 22.631], [8.944, 4.881, 20.286], [0.19, 3.636, 20.511], [3.613, 4.79, 24.203], [5.366, 2.125, 23.11], [7.226, 2.165, 19.156], [3.577, 7.59, 19.152], [7.119, 10.043, 24.215], [5.308, 2.412, 20.885], [1.866, 2.125, 23.104], [7.135, 8.951, 20.546], [1.87, 8.751, 24.581], [8.866, 3.501, 24.576], [0.112, 3.531, 22.619], [1.916, 6.318, 19.246], [5.25, 6.318, 19.279], [0.111, 8.847, 20.506], [8.914, 2.42, 20.993], [7.115, 3.534, 22.624], [7.117, 1.01, 22.826], [8.869, 8.752, 24.589], [3.608, 5.006, 18.869], [5.52, 1.758, 17.156], [7.115, 4.79, 24.208], [7.134, 3.788, 20.433], [3.708, 9.056, 20.485], [8.819, 7.615, 20.872], [8.872, 0.694, 24.637], [8.575, 6.452, 18.955], [1.934, 2.373, 20.978], [5.338, 4.915, 20.764], [8.64, 8.123, 17.281], [1.953, 6.796, 17.203], [3.626, 8.783, 22.63], [0.012, 10.066, 18.858], [8.868, 7.379, 23.117], [4.608, 3.97, 16.572], [7.559, 1.762, 15.694], [3.019, 6.302, 14.83], [10.165, 4.34, 17.277], [3.988, 0.267, 16.102], [3.821, 10.341, 18.744], [9.038, 7.591, 13.024], [8.93, 10.41, 16.518], [1.767, 0.414, 17.06], [1.131, 3.143, 14.501], [2.059, 3.274, 12.039], [0.554, 4.558, 18.579], [0.216, 2.063, 19.216], [6.873, 5.075, 18.786], [5.67, 0.902, 14.374], [7.859, 9.44, 17.137], [6.581, 9.506, 16.352], [0.667, 4.488, 16.126], [0.6, 8.839, 16.817], [7.558, 10.081, 18.583], [9.404, 3.026, 17.239], [4.644, 6.397, 16.923]]}, "structure_after_r2SCAN": {"cell_angstrom": [10.5, 10.5, 30.0], "elements": "O O O O O Si O Si O O O O Si O Si O Si O Si O O O O Si O Si Si Si O Si O O O Si O Si Si O Si Si O O Si O O Si O Si O O O O O O O Si Si O O O O Si O O O O O O Si O O Si O Hf O O O O Hf Hf O O Hf O O Hf O O Hf O Hf O O O O O Hf O Hf O O O O O O O Hf O O O Hf Hf Hf O O Hf O Hf Hf O O O Hf Hf Hf O O O O O O Hf Hf Hf O O Hf O O O O O O Hf Pr Pr O P Pr O Pr O O Pr O O O O O P O O Pr O O O", "tags": "0001011101010110011000000001011011100000001011011100110001011111101111011222212112112211212122221211222212212112211212122211112221121112111112121111111111111111111111", "positions_angstrom": [[1.98, 3.914, 8.12], [7.871, 2.614, 8.238], [5.545, 5.747, 6.742], [5.117, 8.007, 10.528], [4.013, 0.08, 6.162], [2.939, 2.099, 11.424], [3.404, 5.185, 10.691], [2.004, 4.866, 11.423], [9.98, 6.447, 5.36], [7.07, 4.489, 12.769], [4.756, 4.007, 8.51], [6.349, 0.964, 11.586], [0.583, 4.335, 8.85], [7.164, 9.627, 9.918], [4.041, 8.663, 11.538], [0.914, 9.46, 9.1], [7.845, 2.907, 6.623], [1.598, 5.68, 12.777], [2.118, 10.43, 9.681], [8.814, 4.104, 6.102], [8.344, 1.584, 5.788], [6.611, 7.559, 8.419], [1.002, 4.284, 5.706], [5.262, 9.753, 6.778], [1.362, 9.98, 6.586], [8.335, 0.04, 6.31], [10.143, 5.045, 6.201], [7.923, 4.688, 14.155], [5.351, 8.254, 6.155], [3.635, 7.428, 16.064], [6.822, 4.228, 15.302], [2.798, 0.661, 8.414], [9.04, 3.459, 14.138], [7.693, 0.133, 11.088], [3.708, 1.282, 12.573], [9.176, 7.733, 5.999], [5.084, 4.227, 6.94], [10.095, 8.07, 7.295], [2.203, 3.553, 6.532], [0.196, 9.522, 7.651], [6.27, 3.27, 6.372], [4.989, 9.603, 8.365], [5.232, 0.629, 12.706], [9.394, 0.018, 7.565], [8.678, 1.23, 10.379], [4.604, 4.235, 10.079], [2.123, 1.965, 6.227], [2.216, 7.047, 13.551], [8.414, 9.809, 12.252], [5.966, 4.895, 10.55], [6.756, 10.362, 6.649], [8.835, 9.25, 5.381], [3.102, 7.642, 12.324], [4.866, 9.544, 12.618], [10.26, 2.956, 9.022], [2.582, 0.539, 6.814], [6.294, 7.138, 6.872], [3.076, 9.522, 10.571], [7.734, 7.048, 6.191], [3.475, 8.978, 15.676], [8.349, 3.837, 10.546], [7.425, 4.967, 11.268], [8.178, 6.376, 11.249], [0.967, 7.956, 14.005], [1.817, 1.194, 10.678], [10.331, 5.324, 7.803], [4.129, 2.75, 10.565], [0.85, 5.019, 10.301], [8.762, 2.632, 9.583], [8.524, 6.168, 14.227], [3.7, 4.014, 6.124], [5.977, 8.714, 9.347], [3.815, 2.704, 18.626], [2.148, 7.69, 22.815], [5.645, 1.007, 24.342], [0.397, 1.321, 22.516], [5.644, 3.814, 24.28], [2.105, 5.218, 20.471], [9.148, 2.44, 22.81], [5.58, 1.559, 18.885], [5.775, 10.515, 20.291], [2.145, 1.008, 24.338], [3.843, 4.043, 20.216], [3.184, 2.93, 15.324], [5.649, 9.067, 24.288], [5.648, 7.691, 22.819], [7.213, 7.904, 18.731], [2.19, 10.407, 20.272], [3.898, 10.356, 23.914], [2.088, 7.934, 20.689], [0.399, 10.358, 23.912], [0.389, 7.712, 18.737], [3.897, 1.322, 22.522], [9.148, 6.255, 24.34], [5.643, 6.254, 24.342], [7.401, 9.099, 22.337], [2.125, 1.252, 18.753], [0.397, 6.574, 22.52], [9.242, 1.354, 19.063], [5.668, 7.965, 20.703], [2.146, 6.254, 24.336], [3.897, 6.574, 22.52], [2.144, 3.814, 24.275], [7.397, 6.575, 22.527], [9.563, 5.941, 17.002], [3.891, 3.844, 22.325], [0.395, 5.103, 23.904], [9.106, 10.478, 20.51], [0.397, 9.094, 22.334], [9.273, 5.193, 19.999], [0.476, 3.959, 20.201], [3.893, 5.104, 23.906], [5.646, 2.44, 22.813], [7.505, 2.51, 18.827], [3.891, 7.926, 18.914], [7.398, 10.357, 23.918], [5.597, 2.723, 20.586], [2.146, 2.439, 22.806], [7.386, 9.252, 20.26], [2.15, 9.065, 24.284], [9.146, 3.816, 24.279], [0.392, 3.845, 22.322], [2.225, 6.669, 19.012], [5.56, 6.647, 18.954], [0.376, 9.176, 20.228], [9.188, 2.729, 20.685], [7.395, 3.848, 22.327], [7.397, 1.325, 22.528], [9.149, 9.066, 24.292], [3.88, 5.339, 18.583], [5.718, 2.078, 16.884], [7.395, 5.105, 23.911], [7.419, 4.087, 20.134], [3.986, 9.401, 20.214], [9.091, 7.916, 20.587], [9.152, 1.008, 24.339], [8.879, 6.75, 18.715], [2.194, 2.668, 20.656], [5.613, 5.221, 20.444], [8.991, 8.703, 16.969], [2.294, 7.227, 17.008], [3.906, 9.098, 22.332], [0.314, 10.406, 18.62], [9.148, 7.694, 22.82], [4.689, 4.267, 16.376], [7.544, 1.982, 15.328], [3.29, 6.55, 14.68], [10.671, 4.893, 16.884], [4.076, 0.695, 15.879], [4.048, 10.689, 18.457], [9.214, 7.667, 12.76], [9.102, 11.188, 16.665], [1.915, 0.716, 16.787], [1.054, 3.327, 14.578], [2.042, 3.331, 12.066], [0.964, 4.973, 18.244], [0.436, 2.443, 18.856], [7.212, 5.393, 18.537], [5.722, 1.109, 14.136], [8.133, 9.967, 16.946], [6.979, 10.024, 15.99], [1.106, 5.24, 15.715], [0.9, 9.08, 16.576], [7.633, 10.403, 18.398], [10.174, 3.486, 16.615], [4.957, 6.753, 16.712]]}, "notes_on_the_results": {"known_limit": "Where our DFT code holds a lanthanide's 4f shell in the core, it uses pslibrary's PAW files with an added f projector. That projector was set by agreement with VASP, so a repeat in VASP isn't wholly independent. "}, "run_times": ["melt and quench of 2 cells with the learned potential PET-MAD, 64 runs (166 atoms): 2,110 to 5,185 s each on 4 vCPUs (AMD EPYC, Intel Xeon).", "r²SCAN relaxation in our DFT code, 127 runs (166 atoms): 153 to 1,042 s each on 16 vCPUs (AMD EPYC, Intel Xeon).", "HSE06 single point in our DFT code, 4 runs (166 atoms): 473 to 722 s each on 16 vCPUs (AMD EPYC)."]}